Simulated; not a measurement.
{"material": "amorphous Y₄₁Si₂₂Lu₂₁Hf₁₆ oxide", "nominal_atomic_percent": {"Hf": 5.95, "Lu": 7.81, "O": 62.83, "Si": 8.18, "Y": 15.24}, "how_its_cells_were_made": "The learned potential PET-MAD-S 1.6 cooled 6 melts of about 100 atoms (starting temperature 3600 to 4200 K) at 80 to 250 K/ps, with its pressure corrected to DFT's, to 45% of their starting temperature, and then to 300 K in a few ps. VASP, in r²SCAN+rVV10 without spin, then relaxed each glass's atoms and volume at 0 K. Springs kept the hot anions from pairing. So fast a quench leaves more disorder than a real glass has, and the composition may really crystallise or unmix.", "cells": 6, "density": {"method": "The volume that VASP's r²SCAN+rVV10 gave after the learned potential's quench.", "known_error": "It was 4% from the measured density (root mean square) in 45 oxide glasses and dense films.", "g_per_cm3": 6.13}, "thermal_conductivity": {"method": "Calculated by the harmonic theory of Allen and Feldman, in r²SCAN+rVV10 without spin, by our plane-wave PAW DFT code. That relaxed each cell's atoms again at its volume, to 0.003 eV/Å, and found its force constants by perturbation theory, at 500 eV and Γ. They were interpolated to 4×4×4 wavevectors, with the long-ranged forces of the Born charges. A mode's diffusivity sums its couplings to the others by the heat flux, and we gave that sum's delta function a Gaussian's standard deviation of 1.1 meV, which is four spacings of the lower half of the modes. The modes have Bose–Einstein statistics, and the structure is frozen at every temperature. Anharmonicity, the long free paths of sound waves, any electrons' heat and a film's interfaces are left out.", "known_error": "It usually reads low, and it failed its check on films. For about 55 bulk oxide glasses at room temperature, it gave a median 0.8 of the measured value, and 0.65 to 1.1 for eight in ten. About a quarter of those were measured as diffusivities, which we multiplied by our own heat capacities. For 19 oxide and nitride films the median was 0.8 too, but that range was 0.5 to 1.6, and it predicted the changes between one laboratory's films no better than assuming none. In–Zn and In–Ga–Zn oxides read 0.45 to 0.75, and no oxide of Hf or Zr could be checked. Other temperatures are nearly unchecked, and the cold values can be much lower still, as Si₃N₄'s was at 100 K.", "numerical_tests": "In tests on three to fourteen oxide cells each, other k-points, a higher cutoff or HSE06 moved the value at 300 K by under 2%. Twice the atoms moved Al₂O₃'s by 2%, and SiO₂'s by −1 ± 8%. VASP's force constants, with our own sum, agreed within 3% in two cells.", "cautions": ["Some of these results are doubtful; see the notes after them."], "at_300_k_w_per_m_k": 0.697, "its_standard_error_over_the_cells": 0.02, "by_cell_at_300_k_w_per_m_k": {"1": 0.763, "2": 0.664, "3": 0.677, "4": 0.711, "5": 0.734, "6": 0.636}, "thermal_diffusivity_at_300_k_mm2_per_s": 0.308, "by_temperature_w_per_m_k": {"100 K": 0.374, "150 K": 0.502, "200 K": 0.591, "250 K": 0.654, "300 K": 0.697, "400 K": 0.751, "500 K": 0.781, "600 K": 0.799}, "notes_on_the_results": {"cautions": ["In cell 3, some interpolated modes away from Γ are imaginary, and are left out."]}}, "minimum_thermal_conductivity": {"method": "Cahill and Pohl's formula, for comparison, with the speeds of sound from Voigt's averages of VASP's r²SCAN+rVV10 elastic constants. For those a learned potential proposed how the ions follow a strain.", "known_error": "For about 75 oxides and nitrides, the value at 300 K was a median 1.0 times the measured one, and 0.7 to 1.6 for eight in ten. Such cells' Young's moduli average about a fifth under the measured ones, so the speeds are probably a tenth low.", "longitudinal_and_transverse_speeds_km_per_s": [4.93, 2.6], "at_300_k_w_per_m_k": 0.89, "at_high_temperature_w_per_m_k": 0.99}, "thermodynamics": {"method": "Our harmonic sums over the same r²SCAN+rVV10 modes of our DFT code, at constant volume.", "known_error": "They weren't checked against measurements. They leave out anharmonicity, expansion, the glass transition and the configurational entropy.", "heat_capacity_j_per_g_k": {"100 K": 0.158, "150 K": 0.235, "200 K": 0.294, "250 K": 0.337, "300 K": 0.369, "400 K": 0.412, "500 K": 0.437, "600 K": 0.453}, "vibrational_entropy_at_300_k_j_per_k_and_mole_of_atoms": 20.0, "zero_point_energy_mev_per_atom": 71.0}, "vibrations": {"method": "Our sums over the same harmonic r²SCAN+rVV10 modes and Allen–Feldman diffusivities of our DFT code, with the cells pooled. A participation ratio is 1 where all atoms share a mode's energy equally.", "known_error": "They weren't checked against measurements. In four cells of various glasses, VASP's wavenumbers agreed within about 5 cm⁻¹ (root mean square). So small a cell describes the lowest band poorly, and overstates a localised mode's participation ratio.", "columns": ["per cent of the modes", "their mean diffusivity in mm²/s", "per cent of the conductivity at 300 K", "their mean participation ratio at Γ", "per cent of the infrared intensity at Γ, by the Born charges of every cell"], "by_wavenumber_per_cm": {"0 to 100": [9.7, 0.55, 23.1, 0.22, 1.0], "100 to 200": [19.0, 0.363, 28.9, 0.31, 5.5], "200 to 300": [16.6, 0.256, 16.5, 0.37, 15.7], "300 to 400": [13.9, 0.235, 11.4, 0.31, 20.3], "400 to 500": [13.1, 0.248, 9.7, 0.29, 19.0], "500 to 600": [10.5, 0.269, 7.2, 0.31, 10.3], "600 to 700": [5.4, 0.194, 2.2, 0.16, 4.3], "700 to 800": [2.0, 0.063, 0.2, 0.07, 2.3], "800 to 900": [3.9, 0.049, 0.2, 0.06, 6.8], "900 to 1000": [4.2, 0.095, 0.4, 0.08, 9.9], "1000 to 1100": [1.7, 0.106, 0.1, 0.05, 4.5], "1100 to 1200": [0.1, 0.029, 0.0, 0.02, 0.4]}}, "dielectric_response": {"method": "Perturbation theory in r²SCAN+rVV10 by our DFT code, on a shifted 2×2×2 mesh, with the ions' part from the harmonic modes at Γ. One soft mode can dominate that part in a cell, so these are medians over every cell.", "known_error": "These weren't themselves checked against measurements. In 356 oxide cells both constants were a median 2% above those of a method in VASP, whose static constant erred by about 25% against measured oxides. That one was 1.6 to 1.8 times too high for five of nine films with much La or Zr, and only 0.4 to 0.6 of the four highest measured constants, those of Nb₂O₅, SrTa₂O₆, LaLuO₃ and a bismuth borate.", "electronic_dielectric_constant": 3.55, "static_dielectric_constant": 14.4, "mean_born_charges_e": {"Hf": 4.62, "Lu": 3.61, "O": -2.2, "Si": 3.23, "Y": 3.74}}, "notes_on_the_results": {"remarks": ["1 of the 6 melts showed Bragg peaks at first, and ended amorphous only when cooled again, faster."]}, "run_times": ["r²SCAN+rVV10 relaxation, perturbation theory with a field and Allen–Feldman sums in our DFT code, 6 runs (97 to 102 atoms): 636 to 801 s each on 16 vCPUs (AMD EPYC)."]}